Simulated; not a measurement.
{"formula": "PtN2", "space_group": "Pa-3", "property": "point defect", "of": {"defect": "Pt vacancy"}, "method": {"name": "HSE06 supercell at one k-point, with the atoms held where r²SCAN left them after a search in PBEsol, and corrected for its size", "program": "VASP 6.6.1, with our DFT code for the band gap and the permittivities, and pydefect 0.10.1 for the correction", "known_error": "This sort of defect wasn't checked systematically, but donors' levels deeper than 0.1 eV were 0.3 eV from measured ones on average, and anion vacancies' 0.5 eV."}, "notes": ["Each charge's spin was chosen at a k-point that splits degenerate levels, and in PBEsol unless another came close there, so a higher one may be the true one.", "The remaining notes are on the crystal's structure and ground state.", "The gap in r²SCAN is typically 20 to 30% too narrow, by our tests."], "caution": "Some of these results are doubtful; see the notes after them.", "values": {"host_band_gap_eV": 2.45, "further_charges_may_be_stable": true}, "structure": {"cell": {"a": 4.82}, "sites": [["Pt", "4a", 0, 0, 0], ["N", "8c", 0.4151, 0.4151, 0.4151]], "relaxed_in": "r²SCAN", "starting_structure": "a calculated one from the Open Quantum Materials Database"}, "ground_state": {"method": "r²SCAN", "program": "our DFT code", "energy_above_hull_meV_per_atom": 359, "magnetic_order": "none"}, "notes_on_the_results": {"notes": ["Charges from +2 to −4 were calculated, in a supercell of 96 atoms whose images lie 9.6 Å apart. There, at one mean-value k-point, away from Γ, VASP relaxed 21 defect structures with PBEsol, and then, with r²SCAN, the best at each charge that the defect held. A relaxation stops, often at its first step in the second functional, once it is predicted to gain under 4 meV more in the first or 8 meV in the second, and that gain is counted. One that runs out of steps may have up to 50 meV left. The size correction (after Kumagai and Oba) uses a static permittivity of 19.2.", "VASP then ran HSE06 on seven of the defect's structures and on the perfect cell, with the atoms held. Those are the states that were stable in r²SCAN or might become so, and the hybrid hasn't tested any other charge. The valence-band top is the perfect cell's highest level, moved by r²SCAN's step from its k-point to the true top, and the gap of 2.4 eV is HSE06's by our DFT code. These values leave out spin–orbit coupling, which narrows the ground state's gap by 0.02 eV.", "As the Fermi level rises through the gap, the defect's charge goes from +2 to +1, then 0, then −1, then −2, then −3, then −4. (+2/+1) lies 0.49 eV above the valence-band top and 1.96 eV below the conduction-band bottom. (+1/0) lies 0.75 eV above the valence-band top and 1.69 eV below the conduction-band bottom. (0/−1) lies 1.04 eV above the valence-band top and 1.41 eV below the conduction-band bottom. (−1/−2) lies 1.55 eV above the valence-band top and 0.90 eV below the conduction-band bottom. (−2/−3) lies 1.78 eV above the valence-band top and 0.67 eV below the conduction-band bottom. (−3/−4) lies 2.10 eV above the valence-band top and 0.35 eV below the conduction-band bottom.", "Counting from the valence-band top, the study from r²SCAN's energies, in the same gap, has (+2/+1) at 0.52 eV; (+1/0) at 0.81 eV; (0/−1) at 1.06 eV; (−1/−2) at 1.43 eV; (−2/−3) at 1.72 eV; (−3/−4) at 1.97 eV.", "At a charge of 0, with two unpaired electrons and 47% of the atoms' spin on four N, its 6 nearest N (at first 2.08 Å away) move about 0.1 Å outwards. At a charge of −1, with three unpaired electrons and 49% of the atoms' spin on six N, its 6 nearest N (at first 2.08 Å away) move about 0.05 Å outwards. At a charge of +1, with one unpaired electron and 64% of the atoms' spin on four N, its 6 nearest N (at first 2.08 Å away) move about 0.1 Å outwards. At a charge of −2, with two unpaired electrons and 46% of the atoms' spin on four N, its 6 nearest N (at first 2.08 Å away) move about 0.05 Å outwards. At a charge of +2, its 6 nearest N (at first 2.08 Å away) move about 0.15 Å outwards.", "At a charge of +1, HSE06 leaves a force of 0.9 eV/Å, net of any in the perfect cell, on an atom, so that state might gain up to some tenths of an eV by relaxing.", "The study in r²SCAN has these doubts, which the hybrid hasn't tested. Two or more of the vacancy's holes can bond the anions around it in many ways, and the search began from few of those. In our tests on cations' vacancies a wider one lowered some states by over 1 eV, and changed the stable charges of 25 of 38, mostly by adding a positive one low in the gap. So at the charges that hold that many holes the energy may be too high, and a stable charge or a level may be missing or wrong.", "In r²SCAN another spin lay about as low at a charge of 0. The hybrid wasn't run with that spin, so such a charge may be more stable than it seems here.", "The charge −2 is stable by only 0.11 eV, which is within this method's error, so it may not be stable at all. In such a compound of Pt, HSE06's gap may be too wide as well as too narrow, and the levels' depths err with it.", "The remaining notes are on the crystal's structure and ground state.", "Learned potentials relaxed some other structures of this formula and put them higher, and DFT didn't calculate them, so one may still be lower."]}, "run_times": {"this_property": ["Our DFT code, r²SCAN single point (12 atoms, 5×5×5 k-mesh): 3 s on 4 vCPUs (AMD EPYC 9R45).", "Our DFT code, HSE06 single point with band energies (12 atoms, 5×5×5 k-mesh, bands at 2 k-points): 32 s on 16 vCPUs (AMD EPYC).", "Our DFT code, r²SCAN single point with band energies (12 atoms, 250 k-points, bands at 4 k-points): 4 s on 4 vCPUs (AMD EPYC 9R45).", "Our DFT code, r²SCAN DFPT Γ-point phonons, permittivity and Born charges with their ground state (12 atoms, 128 k-points, 432-point k-mesh for the density and further k-points of its own for the field's response): 42 s on 4 vCPUs (AMD EPYC 9R45).", "pydefect, finite-size charge corrections, 30 runs: 2 to 4 s each on 4 vCPUs, summing to 81 s.", "Its runs, timed or not, include those on the perfect crystal, and the semilocal search for the defect's structures."]}}